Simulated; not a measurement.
{"material": "amorphous SiO₂/largely crystalline HfO₂ with an oxide layer of 50% Pm and 50% Sm, at 10.9×10¹⁴ cations/cm²", "family": "thinner and thicker dipole layers between amorphous silica and largely crystalline hafnia", "design": {"dopant": "Pm", "codopant": "Sm", "share": 50, "cations": 12}, "added_cations_1e14_per_cm2": {"Pm": 5.44, "Sm": 5.44}, "method": "Learned potentials made this structure. NEP89 quenched the two films, and PET-MAD relaxed them, and then, with every mass set to 25 u, melted the middle of the stack at 5000 K, held it at 3200 K for 4.5 ps, cooled it to 1400 K in 9 ps and then to 100 K, and relaxed it. r²SCAN in our DFT code at 500 eV (PAW, Γ point, dipole correction) then relaxed it for up to 12 steps, towards 0.12 eV/Å. Atoms tagged 0 stayed where the potentials put them, and those tagged 2 moved as one body. The undoped stacks' and crystalline oxides' values were calculated beforehand in our DFT code, with the same PAW files. A threshold shift is the vacuum step of a blank, which is the same stack with a layer of HfO₂, less this stack's. The learned potential is poor for open 4f shells, so it melted La in place of Pm, and only the DFT relaxation tells the two apart. There Pm is trivalent, with its 4f electrons held in the core, so their levels are left out of the gap. The learned potential is poor for open 4f shells, so it melted Y in place of Sm, and only the DFT relaxation tells the two apart. There Sm is trivalent, with its 4f electrons held in the core, so their levels are left out of the gap. The blank's layer has as many cations as this one. What HSE06 adds to the blank is taken from a blank with eight. No cell was tested for whether bonds still join the silica to the hafnia.", "check_against_measurements": "At this dose the method failed its check. With La, Al and Y, mean shifts from the blank were 0.37 V off, where predicting no shift gives 0.29, though the three came out in the measured order. From the stack with no layer, which wasn't the check's zero, they were 0.20 V off. The measured values were interpolated or scaled from other doses, and the other elements and quantities are unchecked at this one. No measured shift was compared for Pm. No measured shift was compared for Sm.", "limits": "There is no silicon channel, gate metal or fixed charge, and the layer was put at the interface by hand. The potentials have no explicit long-range electrostatics. PET-MAD's energies favour large dipoles more than r²SCAN's do, so it probably exaggerates differences between layers. The slab's free faces can set its gap. The melt's height is fixed by an assumed volume for each oxide, which the added thickness mostly repeats.", "note": "This is one small glass. Its step scatters from glass to glass by 0.6 to 1.2 V, depending on the layer, so only the mean of many is a prediction. A state's shares are as our DFT code divides it among the atoms, and another division would give other shares.", "caution": "Some of these results are doubtful; see the notes after them.", "zero_of_the_shifts": "The blank only adds HfO₂ to HfO₂, which should shift nothing, yet its vacuum step lies 0.41 ± 0.05 V from that of the stack with no layer, for an unknown cause. So the zero of these shifts is unsure by about that much, and those from the blank were mostly more negative than the measured ones.", "threshold_shift_of_all_cells_V": {"mean": -0.766, "standard_error": 0.071, "cells": 128, "mean_from_the_stack_with_no_layer": -0.356}, "r2SCAN": {"vacuum_step_hafnia_less_silica_eV": -0.735, "slab_gap_eV": 3.96, "highest_filled_state_shares": {"O": 0.95, "Si": 0.0, "Hf": 0.01, "Sm": 0.02, "Pm": 0.02}, "lowest_empty_state_shares": {"O": 0.53, "Si": 0.04, "Hf": 0.18, "Sm": 0.03, "Pm": 0.22}, "threshold_shift_V": -0.009, "largest_force_left_eV_per_angstrom": 0.119, "dopants": {"Pm": {"effective_coordination_number": 5.34, "oxygen_bond_angstrom": 2.39, "share_of_its_oxygens_on_Si": 0.33, "share_of_its_oxygens_on_Hf": 0.59}, "Sm": {"effective_coordination_number": 5.32, "oxygen_bond_angstrom": 2.31, "share_of_its_oxygens_on_Si": 0.35, "share_of_its_oxygens_on_Hf": 0.59}}, "Si_O_Si_bridges": 41, "oxygens_on_one_Si": 13, "O_O_bonds": 0}, "structure_from_the_learned_potentials": {"cell_angstrom": [10.5, 10.5, 31.0], "elements": "O O O Si O Si O Si O O O Si Si O Si O Si O O Si O O O Si Si O O O Si Si O Si O Si O Si O Si O Si O O Si O Si O O O O Si O O O O O O O O O O Si O Si O Si O O O O O Si O Hf Hf O Hf O O O O O O Hf O Hf Hf O Hf O Hf O O O O O Hf Hf Hf O O Hf O Hf O O O O Hf Hf O O O Hf O O O Hf O O Hf O O O Hf O O O O O O Hf O Hf O O O Hf O O Hf O O Hf O O O O O Sm Sm Pm O Sm Pm O Sm Pm O O Pm O O Pm O O O O Sm O O Sm O Pm O", "tags": "111010011010001111101001000000111001010101100100101101010011110010001110222112122122121111221112111212121121212122121122212221212111212212121221111111111111111111111111111111", "positions_angstrom": [[2.574, 5.82, 10.058], [4.558, 1.982, 12.85], [2.032, 9.962, 10.355], [3.048, 6.274, 8.579], [5.664, 5.681, 9.786], [3.704, 4.766, 6.114], [3.866, 1.414, 7.624], [4.866, 3.51, 12.531], [1.75, 0.479, 14.898], [5.513, 8.206, 5.499], [4.62, 0.368, 9.937], [8.765, 9.824, 6.432], [5.03, 0.634, 8.441], [2.208, 0.648, 5.675], [2.795, 9.799, 14.661], [7.008, 9.278, 15.856], [5.629, 7.154, 9.109], [0.511, 8.235, 12.275], [8.769, 1.803, 10.028], [8.962, 6.721, 6.623], [3.49, 4.245, 11.952], [8.94, 5.704, 7.903], [10.147, 10.12, 5.588], [1.405, 7.419, 13.461], [7.987, 1.631, 8.418], [7.657, 6.452, 5.652], [0.04, 3.918, 9.06], [5.44, 9.821, 7.55], [5.764, 9.775, 5.943], [8.961, 4.293, 8.699], [3.649, 9.936, 13.268], [7.007, 8.862, 11.358], [0.695, 1.338, 9.192], [3.611, 1.467, 6.024], [2.461, 5.691, 5.511], [6.69, 4.904, 10.775], [8.666, 0.412, 7.622], [0.264, 3.731, 12.78], [1.766, 6.825, 7.758], [0.942, 10.189, 9.246], [6.324, 6.992, 7.697], [8.081, 4.475, 10.027], [2.442, 5.417, 11.606], [6.371, 1.542, 8.491], [6.106, 6.777, 6.091], [1.133, 3.19, 13.974], [8.414, 3.063, 7.769], [5.112, 5.533, 5.688], [10.163, 9.312, 9.81], [1.471, 6.856, 6.149], [6.384, 8.209, 10.035], [8.568, 8.262, 11.586], [4.819, 0.511, 5.347], [2.686, 6.683, 12.648], [8.879, 8.308, 7.028], [5.938, 3.572, 11.275], [3.632, 4.993, 7.734], [3.628, 3.132, 5.702], [0.349, 6.47, 14.146], [0.243, 2.605, 11.516], [9.977, 9.127, 11.404], [7.044, 5.918, 11.954], [1.202, 9.896, 6.094], [1.726, 8.403, 5.614], [8.329, 0.968, 11.678], [1.096, 9.805, 7.698], [4.09, 7.516, 8.778], [7.354, 10.024, 5.615], [7.759, 1.698, 12.945], [0.906, 4.981, 11.885], [10.436, 2.499, 9.957], [10.402, 6.494, 5.881], [4.157, 9.387, 25.219], [9.414, 9.382, 25.231], [5.304, 0.634, 25.653], [6.018, 7.606, 19.978], [4.19, 4.1, 21.719], [0.377, 2.382, 23.834], [7.17, 5.696, 19.911], [5.629, 5.886, 23.834], [5.3, 4.137, 25.648], [2.158, 7.654, 21.911], [4.153, 5.883, 25.218], [8.16, 2.382, 23.648], [5.717, 0.596, 20.344], [1.495, 0.634, 24.116], [6.977, 4.093, 22.004], [0.476, 0.76, 20.19], [1.763, 2.434, 19.962], [8.335, 5.893, 21.554], [0.38, 9.384, 23.836], [8.155, 5.886, 23.647], [2.929, 1.147, 17.512], [1.69, 4.12, 21.987], [8.697, 7.929, 17.525], [1.49, 7.633, 24.112], [7.148, 7.152, 16.403], [3.117, 2.367, 21.494], [6.994, 7.547, 21.924], [2.864, 0.639, 25.591], [0.518, 4.066, 20.154], [0.057, 7.628, 25.646], [5.665, 4.146, 20.323], [5.299, 7.634, 25.649], [9.576, 7.304, 20.95], [4.587, 6.161, 20.309], [8.118, 0.634, 25.609], [4.566, 2.348, 17.531], [4.154, 2.383, 25.22], [5.182, 6.699, 15.65], [2.902, 5.88, 23.629], [1.71, 0.652, 21.964], [1.491, 4.132, 24.113], [2.908, 9.395, 23.631], [7.606, 5.157, 16.62], [5.635, 9.387, 23.839], [8.391, 2.38, 21.492], [1.844, 5.601, 19.834], [2.86, 4.135, 25.587], [9.412, 2.38, 25.23], [0.375, 5.881, 23.83], [9.727, 2.396, 19.682], [8.114, 7.635, 25.604], [6.745, 4.135, 24.13], [0.056, 4.131, 25.648], [7.078, 9.456, 19.877], [2.907, 2.382, 23.63], [1.999, 9.864, 19.753], [2.86, 7.636, 25.581], [7.023, 0.751, 21.939], [2.955, 9.5, 21.471], [9.637, 0.761, 21.69], [9.409, 5.88, 25.23], [5.781, 7.561, 18.039], [8.114, 4.133, 25.604], [8.164, 9.392, 23.648], [2.936, 5.786, 21.472], [0.061, 0.631, 25.651], [3.194, 3.692, 16.771], [6.749, 0.635, 24.133], [4.236, 0.628, 21.75], [5.634, 2.384, 23.84], [6.744, 7.635, 24.131], [4.555, 9.079, 20.25], [7.282, 10.431, 11.002], [7.08, 2.49, 19.922], [9.695, 0.115, 12.001], [5.524, 0.481, 18.305], [8.617, 9.308, 21.414], [3.58, 9.591, 17.968], [0.226, 7.455, 18.72], [10.017, 5.03, 18.712], [8.248, 3.844, 18.208], [1.406, 2.342, 16.082], [7.582, 6.75, 14.44], [3.342, 0.645, 11.546], [5.764, 0.133, 14.426], [9.509, 4.208, 21.517], [5.465, 4.12, 18.303], [7.546, 3.48, 14.903], [8.764, 2.444, 16.641], [3.981, 9.718, 15.771], [3.903, 5.914, 17.378], [6.151, 8.686, 12.683], [5.763, 2.038, 15.935], [4.518, 2.334, 19.926], [5.46, 4.395, 13.736], [9.035, 6.384, 12.98], [2.057, 8.352, 14.576], [9.267, 4.195, 13.176], [5.546, 6.644, 13.575], [9.819, 9.854, 19.347], [7.933, 10.21, 17.686], [2.418, 7.689, 17.8]]}, "structure_after_r2SCAN": {"cell_angstrom": [10.5, 10.5, 31.0], "elements": "O O O Si O Si O Si O O O Si Si O Si O Si O O Si O O O Si Si O O O Si Si O Si O Si O Si O Si O Si O O Si O Si O O O O Si O O O O O O O O O O Si O Si O Si O O O O O Si O Hf Hf O Hf O O O O O O Hf O Hf Hf O Hf O Hf O O O O O Hf Hf Hf O O Hf O Hf O O O O Hf Hf O O O Hf O O O Hf O O Hf O O O Hf O O O O O O Hf O Hf O O O Hf O O Hf O O Hf O O O O O Sm Sm Pm O Sm Pm O Sm Pm O O Pm O O Pm O O O O Sm O O Sm O Pm O", "tags": "111010011010001111101001000000111001010101100100101101010011110010001110222112122122121111221112111212121121212122121122212221212111212212121221111111111111111111111111111111", "positions_angstrom": [[2.599, 5.794, 10.043], [4.625, 2.03, 12.87], [2.004, 9.868, 10.359], [3.048, 6.274, 8.579], [5.664, 5.684, 9.771], [3.704, 4.766, 6.114], [3.866, 1.414, 7.624], [4.971, 3.546, 12.546], [1.894, 0.59, 14.85], [5.513, 8.206, 5.499], [4.566, 0.434, 9.93], [8.765, 9.824, 6.432], [5.03, 0.634, 8.441], [2.208, 0.648, 5.675], [2.878, 9.904, 14.464], [7.157, 9.478, 15.663], [5.623, 7.156, 9.102], [0.448, 8.169, 12.204], [8.84, 1.832, 10.022], [8.962, 6.721, 6.623], [3.6, 4.328, 11.985], [8.94, 5.704, 7.903], [10.147, 10.12, 5.588], [1.447, 7.469, 13.396], [7.987, 1.631, 8.418], [7.657, 6.452, 5.652], [0.04, 3.918, 9.06], [5.44, 9.821, 7.55], [5.764, 9.775, 5.943], [8.961, 4.293, 8.699], [3.608, 10.06, 13.022], [7.012, 8.946, 11.26], [0.766, 1.332, 9.17], [3.611, 1.467, 6.024], [2.461, 5.691, 5.511], [6.699, 4.91, 10.749], [8.666, 0.412, 7.622], [0.417, 3.702, 12.739], [1.766, 6.825, 7.758], [0.949, 10.167, 9.242], [6.324, 6.992, 7.697], [8.097, 4.478, 10.024], [2.514, 5.452, 11.605], [6.371, 1.542, 8.491], [6.106, 6.777, 6.091], [1.376, 3.23, 13.885], [8.414, 3.063, 7.769], [5.112, 5.533, 5.688], [10.12, 9.347, 9.751], [1.471, 6.856, 6.149], [6.37, 8.245, 9.979], [8.54, 8.299, 11.493], [4.819, 0.511, 5.347], [2.739, 6.765, 12.577], [8.879, 8.308, 7.028], [5.968, 3.561, 11.228], [3.632, 4.993, 7.734], [3.628, 3.132, 5.702], [0.495, 6.457, 14.133], [0.476, 2.57, 11.459], [9.96, 9.129, 11.344], [7.063, 5.925, 11.911], [1.202, 9.896, 6.094], [1.726, 8.403, 5.614], [8.362, 0.976, 11.602], [1.096, 9.805, 7.698], [4.09, 7.516, 8.778], [7.354, 10.024, 5.615], [7.74, 1.668, 12.868], [0.984, 4.987, 11.858], [10.509, 2.497, 9.929], [10.402, 6.494, 5.881], [4.724, 9.592, 24.898], [9.981, 9.587, 24.911], [5.87, 0.839, 25.332], [6.546, 7.81, 19.672], [4.717, 4.289, 21.429], [0.944, 2.587, 23.514], [7.692, 5.892, 19.568], [6.196, 6.09, 23.514], [5.867, 4.341, 25.328], [2.687, 7.839, 21.6], [4.72, 6.088, 24.898], [8.726, 2.587, 23.328], [6.259, 0.804, 20.063], [2.062, 0.839, 23.796], [7.524, 4.314, 21.684], [1.016, 0.964, 19.81], [2.296, 2.638, 19.613], [8.861, 6.077, 21.223], [0.947, 9.588, 23.515], [8.722, 6.09, 23.327], [3.406, 1.285, 17.222], [2.203, 4.332, 21.654], [8.991, 8.09, 17.218], [2.056, 7.837, 23.792], [7.395, 7.35, 16.147], [3.627, 2.562, 21.175], [7.557, 7.733, 21.602], [3.43, 0.843, 25.271], [1.053, 4.273, 19.791], [0.624, 7.833, 25.326], [6.182, 4.335, 20.04], [5.866, 7.839, 25.329], [10.126, 7.421, 20.51], [5.125, 6.332, 20.006], [8.685, 0.839, 25.289], [4.988, 2.507, 17.304], [4.721, 2.588, 24.9], [5.402, 6.7, 15.611], [3.469, 6.085, 23.309], [2.246, 0.87, 21.642], [2.058, 4.337, 23.793], [3.475, 9.599, 23.311], [8.017, 5.281, 16.118], [6.202, 9.592, 23.519], [8.947, 2.584, 21.168], [2.521, 5.664, 19.437], [3.427, 4.34, 25.267], [9.978, 2.584, 24.91], [0.942, 6.086, 23.51], [10.272, 2.617, 19.314], [8.681, 7.839, 25.284], [7.312, 4.339, 23.81], [0.623, 4.336, 25.328], [7.58, 9.66, 19.513], [3.474, 2.586, 23.31], [2.549, 10.074, 19.463], [3.427, 7.841, 25.261], [7.591, 0.94, 21.628], [3.48, 9.7, 21.175], [10.214, 1.003, 21.332], [9.976, 6.085, 24.909], [6.044, 7.803, 17.793], [8.68, 4.338, 25.284], [8.73, 9.596, 23.328], [3.466, 5.974, 21.15], [0.628, 0.836, 25.331], [3.563, 3.883, 16.647], [7.316, 0.84, 23.813], [4.771, 0.842, 21.441], [6.201, 2.589, 23.52], [7.311, 7.84, 23.81], [5.1, 9.228, 20.052], [7.349, 10.485, 10.824], [7.584, 2.669, 19.655], [9.712, 0.118, 11.975], [6.052, 0.711, 18.031], [9.194, 9.496, 21.049], [4.077, 9.614, 17.691], [0.521, 7.638, 18.287], [10.575, 5.258, 18.338], [8.676, 4.077, 17.872], [1.873, 2.492, 15.967], [7.644, 7.174, 14.18], [3.129, 0.943, 11.458], [5.838, 0.215, 14.17], [10.042, 4.41, 21.161], [5.98, 4.296, 18.006], [7.684, 3.406, 14.736], [8.881, 2.331, 16.451], [4.172, 9.721, 15.429], [4.201, 6.002, 17.409], [6.141, 8.885, 12.575], [5.992, 2.09, 15.618], [5.023, 2.538, 19.625], [5.644, 4.412, 13.707], [9.136, 6.378, 12.885], [2.038, 8.516, 14.422], [9.394, 4.072, 13.103], [5.504, 6.759, 13.493], [10.358, 10.067, 18.932], [8.276, 10.472, 17.303], [2.731, 7.791, 17.548]]}, "notes_on_the_results": {"known_limit": "Where our DFT code holds a lanthanide's 4f shell in the core, it uses pslibrary's PAW files with an added f projector. That projector was set by agreement with VASP, so a repeat in VASP isn't wholly independent. "}, "run_times": ["melt and quench of 2 cells with the learned potential PET-MAD, 64 runs (174 atoms): 3,325 to 5,804 s each on 4 vCPUs (AMD EPYC, Intel Xeon).", "r²SCAN relaxation in our DFT code, 128 runs (174 atoms): 193 to 1,130 s each on 16 vCPUs (AMD EPYC, Intel Xeon).", "HSE06 single point in our DFT code, 4 runs (174 atoms): 570 to 1,102 s each on 16 vCPUs (AMD EPYC, Intel Xeon)."]}